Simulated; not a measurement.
{"material": "amorphous Al₈₀Hf₂₀ oxynitride with 8% N", "family": "amorphous high-κ oxides", "design": {"base": "Al", "second": "Hf", "second_percent": 20, "third": null, "third_percent": 0, "fourth": null, "fourth_percent": 0, "nitrogen": 8}, "nominal_atomic_percent": {"Al": 31.52, "Hf": 7.88, "N": 4.85, "O": 55.76}, "method": "One cell of this glass, which learned potentials quenched from the melt and DFT then relaxed. One cell's values scatter about the glass's. Springs kept the hot anions from pairing. So fast a quench leaves more disorder than a real glass has, and the composition may really crystallise or unmix. VASP then calculated the cells in r²SCAN+rVV10 at one k-point, without spin. A cell counts as relaxed if no force is over 0.15 eV/Å. A learned potential proposes how the ions follow a strain or a field, and directions in which it slides are pinned. That can leave one cell's modulus a fifth too high. The moduli are Voigt's averages, an upper bound. Neighbours are counted within 1.32 times the cation's usual distance to its three nearest anions, and their means are over the cations. The mean bond length averages each kind of bond's median. The formation energy is from the elements' crystals and molecules, whose runs had their own cutoff and k-meshes, with no correction. The electrons' responses are plain r²SCAN's. The spectrum is of independent electrons on a finer mesh, with the empty bands raised by HSE06's shift. Tauc's line is fitted where α is 30,000 to 200,000 per cm, and no gap is given where it ends well below the cells' lowest transitions. The index is at 633 nm, from ε∞ in a finite field, with that spectrum's dispersion.", "check_against_measurements": {"summary": "Against measurements on dense films and bulk glasses of oxides and oxynitrides, this method's mean error, and its root-mean-square error in a change, were: density 1% low and 5% (45 cases); Young's modulus 18% low and 21% (29 cases); index 1% high and 3% (34 cases); dielectric constant κ 3% low and 37% (76 cases); Tauc gap 13% low and 23% (31 cases, and 1 with no value). Over amorphous materials of all sorts, they were 1% high and 2% for 50 bond lengths, and 1% high and 13% for 53 coordination numbers. No formation energy or thermal conductivity was compared.", "properties": {"density": {"bar": "met", "least_change_taken_as_resolved": "12%"}, "Young's modulus": {"bar": "missed, with an error in a change of 21% (23% among films), against a bar of 11% and 64% for predicting no change", "least_change_taken_as_resolved": "26%"}, "refractive index": {"bar": "missed, with an error in a change of 4.1% among films, against a bar of 3.5% and 19% for predicting no change", "least_change_taken_as_resolved": "7%"}, "dielectric constant κ": {"bar": "missed, with an error in a change of 37% (45% among films), against a bar of 15% and 90% for predicting no change", "least_change_taken_as_resolved": "57%"}, "Tauc gap": {"bar": "missed, with an error in a change of 23%, against a bar of 9% and 39% for predicting no change", "least_change_taken_as_resolved": "26%"}, "mean bond length": {"bar": "missed, with an error in a change of 2.7% among films, against a bar of 2% and 22% for predicting no change", "least_change_taken_as_resolved": "4%"}, "mean coordination number": {"bar": "missed, with an error in a change of 13% (15% among films), against a bar of 10% and 69% for predicting no change", "least_change_taken_as_resolved": "17%"}}}, "atoms_in_the_cell": {"Al": 31, "Hf": 8, "N": 5, "O": 55}, "density_g_per_cm3": 4.644, "youngs_modulus_gpa": 142.377, "mean_coordination": 4.641, "mean_bond_length_angstrom": 1.879, "formation_energy_ev_per_atom": -3.139, "static_dielectric_constant": 10.01, "refractive_index": 1.802, "tauc_gap_ev": 5.006, "bulk_modulus_gpa": 121.004, "shear_modulus_gpa": 54.597, "electronic_dielectric_constant": 3.175, "hse06_gap_between_levels_at_gamma_ev": 4.588, "failures": [], "structure_from_the_learned_potential": {"cubic_cell_side_angstrom": 10.479, "positions_angstrom": {"Al": [[9.579, 3.335, 4.924], [6.467, 2.245, 0.223], [6.714, 8.21, 0.154], [1.949, 1.597, 4.903], [1.544, 7.34, 5.719], [8.26, 5.459, 6.902], [3.626, 7.414, 0.261], [9.067, 9.631, 1.196], [2.818, 4.635, 5.532], [2.061, 2.525, 7.439], [9.025, 2.583, 1.689], [6.802, 6.823, 3.666], [8.926, 5.889, 1.263], [10.447, 9.337, 4.12], [5.908, 3.583, 8.302], [2.86, 9.464, 4.793], [0.941, 7.921, 1.126], [3.979, 4.371, 0.033], [9.711, 6.133, 4.051], [8.887, 3.831, 9.467], [9.683, 0.517, 9.594], [7.072, 0.028, 8.313], [7.001, 7.679, 6.227], [4.935, 8.532, 8.349], [0.667, 5.392, 7.869], [5.875, 4.838, 5.355], [6.973, 2.333, 3.51], [3.254, 0.808, 2.239], [9.712, 1.018, 6.601], [7.566, 10.156, 5.059], [4.924, 5.932, 7.685]], "Hf": [[5.654, 9.736, 2.538], [1.504, 3.77, 2.669], [1.347, 2.396, 10.197], [9.334, 7.325, 9.138], [1.804, 9.223, 8.503], [3.855, 6.497, 3.065], [5.247, 1.394, 5.784], [4.166, 0.862, 9.846]], "N": [[9.586, 9.142, 10.002], [6.527, 4.861, 7.199], [3.749, 9.841, 8.548], [6.466, 0.621, 3.986], [9.388, 5.168, 8.367]], "O": [[1.366, 10.362, 4.261], [3.687, 9.844, 3.188], [7.383, 8.477, 4.691], [6.604, 10.377, 6.578], [8.848, 2.425, 6.178], [5.435, 7.825, 3.152], [2.432, 7.334, 1.905], [7.766, 6.78, 0.085], [2.909, 7.643, 4.589], [7.229, 3.241, 9.442], [0.915, 0.438, 9.101], [2.758, 2.086, 3.29], [8.358, 6.461, 2.874], [8.326, 7.329, 7.296], [2.829, 4.91, 3.805], [2.931, 2.065, 8.866], [2.49, 0.919, 0.663], [5.407, 7.634, 6.903], [4.475, 4.578, 8.809], [7.133, 2.448, 1.767], [0.135, 5.21, 2.888], [4.857, 2.857, 0.106], [9.899, 2.385, 9.49], [8.688, 2.848, 3.486], [2.37, 3.899, 0.694], [0.055, 7.608, 4.71], [9.371, 5.04, 5.425], [2.943, 2.941, 5.974], [5.398, 2.065, 7.593], [7.172, 6.171, 5.283], [5.977, 3.092, 4.809], [4.865, 0.707, 1.423], [1.394, 3.872, 8.353], [4.191, 7.069, 8.992], [5.596, 5.433, 3.621], [1.89, 8.89, 6.457], [5.028, 8.491, 0.633], [0.985, 1.379, 6.575], [10.322, 6.676, 0.521], [8.905, 4.197, 0.768], [0.722, 7.197, 8.215], [2.102, 8.341, 10.288], [4.277, 5.366, 6.078], [6.319, 0.774, 9.726], [1.546, 5.648, 6.275], [9.03, 0.885, 0.872], [6.631, 8.855, 8.941], [3.511, 0.498, 5.526], [8.779, 0.408, 8.033], [0.352, 2.545, 1.576], [0.755, 2.969, 4.466], [10.31, 8.996, 2.325], [7.401, 9.161, 1.523], [4.227, 5.84, 0.996], [9.329, 10.303, 5.205]]}}, "structure_relaxed_by_dft": {"cubic_cell_side_angstrom": 10.475, "positions_angstrom": {"Al": [[9.589, 3.346, 4.919], [6.471, 2.222, 0.239], [6.702, 8.204, 0.154], [1.958, 1.589, 4.899], [1.548, 7.337, 5.706], [8.25, 5.451, 6.894], [3.611, 7.416, 0.265], [9.055, 9.636, 1.188], [2.812, 4.626, 5.524], [2.063, 2.523, 7.438], [9.024, 2.589, 1.694], [6.805, 6.811, 3.667], [8.911, 5.891, 1.257], [10.441, 9.343, 4.103], [5.899, 3.579, 8.326], [2.86, 9.458, 4.781], [0.954, 7.899, 1.153], [3.982, 4.366, 0.04], [9.718, 6.138, 4.045], [8.878, 3.83, 9.467], [9.662, 0.528, 9.578], [7.081, 0.001, 8.312], [6.996, 7.684, 6.219], [4.915, 8.528, 8.326], [0.664, 5.399, 7.856], [5.867, 4.834, 5.366], [6.966, 2.35, 3.52], [3.278, 0.811, 2.231], [9.719, 1.024, 6.59], [7.562, 10.158, 5.058], [4.913, 5.926, 7.683]], "Hf": [[5.66, 9.728, 2.544], [1.523, 3.757, 2.664], [1.34, 2.386, 10.198], [9.309, 7.325, 9.127], [1.796, 9.22, 8.495], [3.876, 6.48, 3.063], [5.242, 1.396, 5.802], [4.178, 0.87, 9.828]], "N": [[9.504, 9.154, 9.969], [6.517, 4.859, 7.212], [3.734, 9.849, 8.527], [6.458, 0.633, 3.992], [9.38, 5.166, 8.36]], "O": [[1.369, 10.363, 4.25], [3.692, 9.837, 3.177], [7.386, 8.48, 4.683], [6.594, 10.362, 6.58], [8.858, 2.438, 6.176], [5.441, 7.817, 3.167], [2.442, 7.312, 1.902], [7.743, 6.763, 0.082], [2.912, 7.638, 4.575], [7.225, 3.234, 9.455], [0.91, 0.432, 9.124], [2.764, 2.084, 3.286], [8.363, 6.457, 2.874], [8.324, 7.33, 7.284], [2.849, 4.893, 3.795], [2.925, 2.07, 8.867], [2.509, 0.926, 0.664], [5.4, 7.624, 6.893], [4.469, 4.583, 8.816], [7.129, 2.468, 1.779], [0.154, 5.199, 2.904], [4.866, 2.853, 0.092], [9.889, 2.384, 9.483], [8.693, 2.848, 3.491], [2.38, 3.894, 0.703], [0.06, 7.617, 4.691], [9.363, 5.049, 5.416], [2.952, 2.932, 5.973], [5.38, 2.056, 7.623], [7.151, 6.169, 5.29], [5.97, 3.092, 4.83], [4.892, 0.706, 1.415], [1.389, 3.879, 8.342], [4.156, 7.075, 8.978], [5.609, 5.412, 3.61], [1.891, 8.884, 6.449], [5.019, 8.482, 0.643], [0.996, 1.372, 6.571], [10.303, 6.694, 0.528], [8.913, 4.201, 0.77], [0.719, 7.2, 8.216], [2.074, 8.334, 10.286], [4.266, 5.368, 6.072], [6.337, 0.758, 9.721], [1.536, 5.647, 6.254], [9.023, 0.896, 0.878], [6.606, 8.834, 8.936], [3.517, 0.491, 5.514], [8.777, 0.413, 8.006], [0.354, 2.539, 1.582], [0.771, 2.971, 4.473], [10.317, 8.993, 2.305], [7.396, 9.152, 1.526], [4.232, 5.837, 0.995], [9.329, 10.309, 5.192]]}}, "run_times": ["melt and quench on the learned potential PET-MAD-S 1.6 (with VASP's single points, to correct its pressure), 6 runs (99 to 104 atoms): 5,919 to 6,550 s each on 4 vCPUs (AMD EPYC).", "r²SCAN+rVV10 relaxation in VASP, 6 runs (99 to 104 atoms): 188 to 451 s each on 16 vCPUs (AMD EPYC, Intel Xeon).", "r²SCAN response to a field in VASP, 4 runs (99 to 104 atoms): 1,017 to 1,227 s each on 16 vCPUs (AMD EPYC).", "r²SCAN+rVV10 force constants in VASP, 4 runs (99 to 104 atoms): 610 to 734 s each on 16 vCPUs (AMD EPYC, Intel Xeon).", "r²SCAN+rVV10 elastic constants in VASP, 6 runs (99 to 104 atoms): 638 to 1,518 s each on 16 vCPUs (AMD EPYC, Intel Xeon).", "HSE06 levels in VASP, 4 runs (99 to 104 atoms): 127 to 190 s each on 16 vCPUs (AMD EPYC, Intel Xeon).", "r²SCAN optical spectrum in VASP, 4 runs (99 to 104 atoms): 456 to 903 s each on 16 vCPUs (AMD EPYC, Intel Xeon)."]}